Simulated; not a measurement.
{"formula": "FeSe3O9", "space_group": "Cc", "property": "effective masses", "method": {"name": "r²SCAN+U without spin–orbit coupling or phonons, as the bare bands' conductivity masses, averaged over each edge's carriers at 300 K", "program": "The DFT code and BoltzTraP2 26.3.1"}, "notes": ["A carrier's mass is the harmonic mean over directions.", "The distance to the next band is the least at one k-point, among the states within 0.1 eV of the edge.", "The moments are held in their order, which a real crystal may have lost at 300 K. Another order, even of nearly the same energy, can halve or double a heavy mass.", "Values are capped at 50 mₑ. A heavier mass is only rough, and the interpolation's noise can make it far too light.", "These masses can depend strongly on the U, and with the same U two codes differed by a quarter in one of our tests. Real carriers in such a crystal may hop as small polarons, which are left out.", "The remaining notes are on the crystal's structure and ground state.", "In our tests on oxides, the gap in r²SCAN with a U missed measured ones by 0.5 eV on average, and was about as often too wide as too narrow.", "r²SCAN+U can choose the wrong magnetic order, or give one to a crystal that really has none."], "caution": "Some of these results are doubtful; see the notes after them.", "structure": {"cell": {"a": 14.088, "b": 6.277, "c": 10.263, "beta": 120.01}, "sites": [["Fe", "4a", 0, 0.2399, 0], ["Se", "4a", 0.107, 0.1056, 0.773], ["Se", "4a", 0.2435, 0.4863, 0.739], ["Se", "4a", 0.3907, 0.0489, 0.711], ["O", "4a", 0.0058, 0.1509, 0.8046], ["O", "4a", 0.0612, 0.0545, 0.5959], ["O", "4a", 0.1545, 0.3798, 0.7957], ["O", "4a", 0.1712, 0.3387, 0.1114], ["O", "4a", 0.2086, 0.0331, 0.3912], ["O", "4a", 0.273, 0.287, 0.6586], ["O", "4a", 0.3431, 0.4205, 0.3931], ["O", "4a", 0.4446, 0.0298, 0.8948], ["O", "4a", 0.4781, 0.1855, 0.684]], "relaxed_in": "r²SCAN+U (U = 2.5 eV on Fe)", "starting_structure": "a calculated one from the Alexandria database"}, "values": {"electron_mass_mₑ": 5.1, "electron_masses_by_direction_mₑ": {"along c": 3.4, "along b": 4.2, "normal to the bc plane": 19}, "electron_density_of_states_mass_mₑ": 4.5, "effective_density_of_conduction_states_at_300_K_per_cm3": 2.4e+20, "conduction_bottom_at": "Γ", "distance_to_the_next_conduction_band_of_its_spin_eV": 0.06, "hole_mass_mₑ": "over 50", "hole_masses_by_direction_mₑ": {"at 2° from a": "over 50", "at 2° from the normal to the ab plane": "over 50", "along b": "over 50"}, "hole_density_of_states_mass_mₑ": 25, "effective_density_of_valence_states_at_300_K_per_cm3": 3.1e+21, "valence_top_at": "Γ", "distance_to_the_next_valence_band_of_its_spin_eV": 1.32}, "ground_state": {"method": "r²SCAN+U", "program": "dft", "energy_above_hull_meV_per_atom": 125, "magnetic_order": "antiferromagnetic"}, "notes_on_the_results": {"notes": ["Holes, whose edge lies at Γ: 150 mₑ at 2° from a, 220 at 2° from the normal to the ab plane and 410 along b, with a harmonic mean of 220. Their density-of-states mass, with all bands and valleys, is 25.0 mₑ. At the edge's own wavevector, the next band of its spin lies 1.42 eV lower. Among the states within 0.1 eV of the edge, that vertical distance falls to about 1.32 eV.", "The remaining notes are on the crystal's structure and ground state.", "Another structure of this formula, one from the Materials Project in space group P2_1/c, lies 69 meV per atom below the crystal."], "on_the_method": {"known_error": "We have no test on magnets or on bands as narrow as its electrons' and holes', whose masses depend strongly on the functional and the U, and whose real carriers often hop as small polarons."}}, "run_times": {"this_property": ["r²SCAN+U single point with band energies, 5 runs (26 atoms, 100 k-points, spin-polarised): from 76 s (bands at 1 k-point) to 7.4 min (bands at 320 k-points) on 16 vCPUs (AMD EPYC), summing to 22 min.", "BoltzTraP2, band interpolation and Boltzmann transport (26 atoms, 6 bands, 343 irreducible k-points): 5 s on 4 vCPUs (Intel Xeon).", "Together these used 5.8 vCPU-hours."]}}